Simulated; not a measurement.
{"formula": "Mg2ScTaO6", "space_group": "R3", "property": "effective masses", "method": {"name": "r²SCAN without spin–orbit coupling or phonons, as the bare bands' conductivity masses, averaged over each edge's carriers at 300 K", "program": "The DFT code and BoltzTraP2 26.3.1", "known_error": "In our tests against HSE06 with spin–orbit coupling, r²SCAN's mean masses were 8% off for the electrons of 12 semiconductors and 13% off for the holes of nine, which were mostly too light."}, "notes": ["A carrier's mass is the harmonic mean over directions.", "The distance to the next band is the least at one k-point, among the states within 0.1 eV of the edge.", "Spin–orbit coupling on its heavy atoms can change the masses markedly.", "Coordinates of k are in the reciprocal axes of the conventional cell.", "The remaining notes are on the crystal's structure and ground state.", "In a wide-gap oxide of Ti, V, Nb, Ta, Mo or W, the gap in r²SCAN is typically 0 to 15% below the measured edge of absorption, by our tests.", "With spin–orbit coupling a gap in r²SCAN is usually too narrow, so it needn't be nearer the real one than the gap without."], "values": {"electron_mass_mₑ": 3.0, "electron_masses_by_direction_mₑ": {"in the ab plane": 2.7, "along c": 3.6}, "electron_density_of_states_mass_mₑ": 9.4, "effective_density_of_conduction_states_at_300_K_per_cm3": 7.2e+20, "conduction_bottom_at": "near k = (0.41, 0.26, 0.06)", "distance_to_the_next_conduction_band_eV": 0.05, "hole_mass_mₑ": 2.7, "hole_masses_by_direction_mₑ": {"in the ab plane": 2.6, "along c": 2.9}, "hole_density_of_states_mass_mₑ": 4.4, "effective_density_of_valence_states_at_300_K_per_cm3": 2.3e+20, "valence_top_at": "near k = (0, 0, 0.56)", "distance_to_the_next_valence_band_eV": 0.0}, "structure": {"cell": {"a": 5.201, "c": 14.052}, "sites": [["Mg", "3a", 0, 0, 0], ["Mg", "3a", 0, 0, 0.499], ["Sc", "3a", 0, 0, 0.7123], ["Ta", "3a", 0, 0, 0.2074], ["O", "9b", 0.0327, 0.3444, 0.2715], ["O", "9b", 0.0408, 0.6709, 0.7756]], "relaxed_in": "r²SCAN", "starting_structure": "a calculated one from the Alexandria database"}, "ground_state": {"method": "r²SCAN", "program": "dft", "energy_above_hull_meV_per_atom": 15, "magnetic_order": "none"}, "run_times": {"this_property": ["r²SCAN single point with band energies, 2 runs (10 atoms, 98 k-points): 7 s (bands at 2 k-points) and 12 s (bands at 78 k-points) on 4 vCPUs (AMD EPYC).", "r²SCAN single point with band energies, 4 runs (10 atoms, 98 k-points): from 9 s (bands at 257 k-points) to 12 s (bands at 320 k-points) on 16 vCPUs (AMD EPYC), summing to 42 s.", "BoltzTraP2, band interpolation and Boltzmann transport (10 atoms, 7 bands, 585 irreducible k-points): 12 s on 4 vCPUs (Intel Xeon).", "Together these used 13 vCPU-minutes."]}}